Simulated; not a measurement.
{"formula": "Cd3Se2S", "space_group": "Cc", "property": "piezoelectric response", "method": {"name": "r²SCAN+rVV10, from the Berry phases and stresses of strained cells, the Born charges and the vibrations at Γ, at 0 K, with the response to a field in r²SCAN", "program": "dft", "known_error": "In our tests of r²SCAN on three crystals like wurtzite, d₃₃ was 2 to 20% from the measured one, and a soft crystal's coefficients, or those whose electrons' and atoms' parts largely cancel, can be much further off."}, "notes": ["The coefficients are the independent ones of one domain, in Voigt's notation, with x along a and y in the plane of a and b. e is for a held strain, and d for a free crystal.", "The remaining notes are on the crystal's structure and ground state.", "The gap in r²SCAN+rVV10 is typically 20 to 30% too narrow, by our tests."], "values": {"largest_longitudinal_e_C_per_m2": 0.3, "largest_longitudinal_d_pC_per_N": 6.6, "largest_shear_d_pC_per_N": 11.5, "size_of_hydrostatic_d_pC_per_N": 0.0, "largest_longitudinal_g_mV_m_per_N": 75.8, "largest_thickness_coupling_k2_percent": 1.2, "largest_shear_thickness_coupling_k2_percent": 3.4, "largest_clamped_film_e31f_C_per_m2": 0.3, "largest_harvesting_figure_GPa": 1.0, "e_C_per_m2": {"e11": 0.21, "e12": -0.21, "e13": -0.01, "e15": 0.15, "e24": 0.15, "e26": -0.21, "e31": 0.15, "e32": 0.15, "e33": -0.3, "e35": 0.0}, "d_pC_per_N": {"d11": 4.7, "d12": -4.7, "d13": 0.0, "d15": 6.3, "d24": 7.0, "d26": -9.2, "d31": 3.3, "d32": 3.3, "d33": -6.7, "d35": -0.1}, "elastic_constants_GPa": {"C11": 82.3, "C12": 47.1, "C13": 42.1, "C22": 82.2, "C23": 42.3, "C33": 87.0, "C44": 12.9, "C55": 12.8, "C66": 17.7, "C15": 6.9, "C25": -6.8, "C35": -0.1, "C46": -6.8}}, "structure": {"cell": {"a": 7.366, "b": 12.766, "c": 7.362, "beta": 109.42}, "sites": [["Cd", "4a", 0, 0.0779, 0], ["Cd", "4a", 0.0025, 0.2439, 0.5121], ["Cd", "4a", 0.0154, 0.4163, 0.0131], ["Se", "4a", 0.3802, 0.084, 0.1332], ["Se", "4a", 0.3814, 0.2524, 0.6327], ["S", "4a", 0.3809, 0.4185, 0.1338]], "relaxed_in": "r²SCAN+rVV10", "starting_structure": "a calculated one from the Alexandria database"}, "ground_state": {"method": "r²SCAN+rVV10", "program": "dft", "energy_above_hull_meV_per_atom": 3, "magnetic_order": "none"}, "notes_on_the_results": {"notes": ["The longitudinal e is largest in size along (x, y, z) = (0.00, 0.00, 1.00), at −0.30 C/m². Of that, +0.73 comes from the electrons with the atoms held, and −1.03 from the atoms' shifts, to which the vibration at 171 cm⁻¹ (64% Se and 36% Cd, by kinetic energy) gives −0.73.", "A plate's most nearly longitudinal thickness vibration has a coupling k² of up to 1.2%, with the plate's normal along (x, y, z) = (0.00, 0.00, 1.00). Along it, the static permittivity with the cell held is 9.6, and the stiffness against stretching is 87 GPa. A shear thickness vibration's k² is up to 3.4%, with the normal along b. Its motion is along (x, y, z) = (0.82, 0.00, −0.58), with an e of 0.26 C/m² in size and a stiffness at zero field of 22.5 GPa. The static permittivity along that normal is 9.6.", "In a film that its substrate holds in the plane, the transverse coefficient e₃₁,f, which is the charge on its faces for a stretch in the plane, is up to 0.30 C/m² in size, with the film's normal along (x, y, z) = (−0.48, 0.81, 0.33). With that normal, e₃₁,f is −0.30 C/m² for a stretch along (x, y, z) = (−0.31, −0.51, 0.80), against −0.29 for one across that. Of the −0.30, +0.72 comes from the electrons with the atoms held, and −1.02 from the atoms' shifts, to which the vibration at 172 cm⁻¹ (64% Se and 36% Cd, by kinetic energy) gives −0.59. The harvesting figure e₃₁,f²/ε is up to 1.0 GPa, with the normal along (x, y, z) = (−0.48, 0.81, 0.33), where the film's relative permittivity is 9.7.", "In size, the largest longitudinal d is 6.6 pC/N, along (x, y, z) = (0.00, 0.00, 1.00). The largest voltage coefficient g of a plate with electrodes on its faces, which is d over the free crystal's permittivity, both along its normal, is 75.8 mV m/N, along (x, y, z) = (0.00, 0.00, 1.00). The largest shear coefficient of any cut is 11.5 pC/N in size, with the field along b, and the shear in a plane that contains the field. The hydrostatic coefficient, which is the polarisation that an equal pressure on all sides gives, is 0.0 pC/N in size."]}, "run_times": {"this_property": ["r²SCAN+rVV10 finite-difference Γ-point phonons with their ground state (12 atoms, 80 k-points): 6.2 min on 16 vCPUs (AMD EPYC).", "r²SCAN DFPT permittivity and Born charges with their ground state (12 atoms, 80 k-points, 6×6×6 k-mesh for the density and further k-points of its own for the field's response): 3.9 min on 16 vCPUs (AMD EPYC).", "r²SCAN+rVV10 single point with Berry-phase polarisation, 9 runs (12 atoms, 5×5×5 k-mesh): 57 s to 1.7 min each on 16 vCPUs (AMD EPYC), summing to 12 min.", "Together these used 5.8 vCPU-hours."]}}